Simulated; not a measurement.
{"formula": "TiAgAu2", "space_group": "P4/mmm", "property": "magnetic ground state among collinear orders", "method": {"name": "r²SCAN", "program": "dft", "known_error": "On metals with no moment on V to Ni or in an f shell in our tests, it told rightly whether a magnet has a net moment or is an antiferromagnet in 4 of 7, gave moments to 7 of 18 that have no magnetic order, and made weak magnets' moments several times too large. Its competing phases and elements may have used any of our builds. Put on one zero, their energies agreed within 0.13 meV per atom in nine of ten, but about one magnetic run in fifty ended in another state."}, "notes": ["The moments are spins alone, and a site's is that within a sphere whose radius is about 0.4 of its atom's shortest bond.", "The values with spin–orbit coupling rest on a further run, with no atom moved and the spins started along c. All the others leave it out.", "The polarisation is averaged over about 0.1 eV.", "r²SCAN can give a metal moments that are too large, or that the real one lacks, and can choose the wrong order."], "caution": "Some of these results are doubtful; see the notes after them.", "values": {"magnetic_order": "ferromagnetic", "kind_of_order_is_decided_in_this_method": false, "net_moment_μB_per_formula_unit": 1.01, "magnetisation_T": 0.17, "site_moments_μB": {"Ti": 0.77}, "spin_polarisation_at_fermi_level_percent": 34, "with_spin_orbit": {"sizes_of_spin_moments_μB": {"Ti": 0.74}, "net_spin_moment_μB_per_formula_unit": 0.96}, "without_it_on_the_same_k_points": {"sizes_of_spin_moments_μB": {"Ti": 0.76}, "net_spin_moment_μB_per_formula_unit": 0.98}, "list_of_orders": [{"order": "parallel spins", "energy_meV_per_magnetic_atom": 0}, {"order": "spins opposed in none of the Ti–Ti pairs at 2.98 Å, none at 4.22 Å and all at 7.74 Å", "energy_meV_per_magnetic_atom": 10.1}, {"order": "spins opposed in 1/4 of the Ti–Ti pairs at 2.98 Å, half at 4.22 Å and none at 7.74 Å", "energy_meV_per_magnetic_atom": 14.4}, {"order": "spins opposed in half of the Ti–Ti pairs at 2.98 Å, half at 4.22 Å and all at 7.74 Å", "energy_meV_per_magnetic_atom": 37}, {"order": "spins opposed in all of the Ti–Ti pairs at 2.98 Å, none at 4.22 Å and all at 7.74 Å (0.3 μB on Ti)", "energy_meV_per_magnetic_atom": 116}]}, "structure": {"cell": {"a": 2.993, "c": 7.688}, "sites": [["Ti", "1a", 0, 0, 0], ["Ag", "1b", 0, 0, 0.5], ["Au", "2h", 0.5, 0.5, 0.238]], "relaxed_in": "r²SCAN", "starting_structure": "a calculated one from the Alexandria database"}, "ground_state": {"method": "r²SCAN", "program": "dft", "energy_above_hull_meV_per_atom": 68}, "notes_on_the_results": {"notes": ["By their coarse meshes of k-points, the list's energies can be several meV off.", "The magnetic order is undecided, since the lowest states are too close to rank with confidence. One of them has opposed spins and no net moment, and the values are for another.", "This is the lowest state found from nine collinear starts. The list's distances and energies, per Ti, are from rougher runs with fewer k-points, on the structure relaxed from parallel spins. With the two compared states relaxed and with the full k-points, the best other state lies 2.5 meV per Ti higher. The list leaves out further states, from +69 up."]}}